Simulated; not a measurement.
{"formula": "KGaPo2", "space_group": "I4/mcm", "property": "electric field gradients and quadrupole couplings", "method": {"name": "r²SCAN+rVV10", "program": "dft", "known_error": "In our tests on 74 crystals, 83 quadrupole couplings of various elements lay typically 10% from the measured ones, and within 25% four times in five, though small ones can be far off."}, "notes": ["The gradients are for atoms at rest. Vzz is the tensor's principal value of largest size. A coupling is the size of eQVzz/h, for the isotope's tabulated quadrupole moment Q (Stone, IAEA, INDC(NDS)-0833, 2021).", "Spin–orbit coupling is left out, which can move the gradients at and beside Po. In our tests it moved some heavy elements' by next to nothing, and Bi's in Bi₂Se₃ by over half.", "We haven't compared a gradient at Po with measurement, so the known error doesn't cover it.", "The remaining notes are on the crystal's structure and ground state.", "Nearly all the compounds of Po from which the hull is built are copies of like elements' compounds, so a missing competing phase is likelier than usual.", "Without spin–orbit coupling, the gap in r²SCAN+rVV10 of a compound of Pb, Bi or Po can be far wider than the real one, as it is in PbTe and Bi₂Te₃.", "With spin–orbit coupling a gap in r²SCAN+rVV10 is usually too narrow, so it needn't be nearer the real one than the gap without."], "values": {"sites": {"K": {"Vzz_1e21_V_per_m2": 1.56, "asymmetry": 0.0, "isotope": "39K", "quadrupole_coupling_size_MHz": 2.27, "highest_NQR_line_MHz": 1.13}, "Ga": {"Vzz_1e21_V_per_m2": -0.76, "asymmetry": 0.0, "Vzz_axis": "along c", "isotope": "69Ga", "quadrupole_coupling_size_MHz": 3.15, "highest_NQR_line_MHz": 1.57}, "Po": {"Vzz_1e21_V_per_m2": -88.2, "asymmetry": 0.41}}}, "structure": {"cell": {"a": 8.704, "c": 7.127}, "sites": [["K", "4a", 0, 0, 0.25], ["Ga", "4b", 0, 0.5, 0.25], ["Po", "8h", 0.1705, 0.6705, 0]], "relaxed_in": "r²SCAN+rVV10", "starting_structure": "a guess, made by putting other elements into another crystal's structure, with its cell estimated from like compounds, by learned potentials and a fit to DFT's volumes"}, "ground_state": {"method": "r²SCAN+rVV10", "program": "dft", "energy_above_hull_meV_per_atom": 0, "magnetic_order": "none"}, "notes_on_the_results": {"notes": ["By Löwdin's projections, Ga's p orbital along the axis of Vzz holds 0.59 electrons, and the two across it 0.64 each on average. These counts move charge from anions to cations, so they compare only between sites with like neighbours, and to about 0.03 electron. In our tests an imbalance of under 0.2 electron followed the gradient poorly."]}, "run_times": {"this_property": ["r²SCAN+rVV10 single point with electric field gradients (8 atoms, 144 k-points): 24 s on 4 vCPUs (Intel Xeon).", "r²SCAN+rVV10 single point (8 atoms, 144 k-points): 23 s on 4 vCPUs (Intel Xeon).", "Together these used 3.1 vCPU-minutes."]}}